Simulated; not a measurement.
{"formula": "Y2Zn2Ge3", "space_group": "Cmcm", "property": "relaxed structure and formation energy", "method": {"name": "r²SCAN", "program": "dft", "known_error": "On alloys and other crystals with few anions or none in our tests, it missed measured formation enthalpies by 0.05 eV per atom and volumes by 1.5% on average. Its competing phases and elements may have used any of our builds. Put on one zero, their energies agreed within 0.13 meV per atom in nine of ten, but about one magnetic run in fifty ended in another state."}, "notes": ["The hull is built from a list of measured and predicted phases of these elements, in the same method. Most of those were relaxed by a learned potential and then loosely by DFT, which in a few left the potential's cell as it was.", "In our tests the cohesive energies of 22 transition metals missed by 0.4 eV per atom on average, and a compound carries its elements' errors in proportion.", "The states at the Fermi level are averaged over about 0.1 eV.", "A label such as Y1 counts that element's sites, in the structure's order.", "The formation energy is relative to hcp Y (ferromagnetic in r²SCAN, unlike the real metal; the moments lower that metal by about 40 meV per Y atom), hcp Zn and diamond Ge.", "Our list of phases has no other structure of this formula, so none was compared."], "values": {"formation_energy_eV_per_atom": -0.55, "energy_above_hull_meV_per_atom": 116, "cohesive_energy_eV_per_atom": 3.81, "band_gap_eV": 0.0, "states_at_fermi_level_per_eV_per_atom": 0.17, "unenhanced_sommerfeld_coefficient_mJ_per_K2_per_mol_of_atoms": 0.41, "density_g_per_cm3": 6.26, "volume_Å3_per_atom": 19.93, "magnetic_order": "none", "dimensions_of_bonding": 3, "is_polar": false, "nearest_neighbours_Å": {"Zn–Ge": 2.54, "Y–Zn": 2.97, "Y–Ge": 2.99}, "neighbours": {"Y1": "9 Ge (4 at 2.99, 4 at 3.22 and 1 at 3.74 Å) and 2 Y at 3.60 Å", "Y2": "6 Zn (4 at 2.97 and 2 at 3.39 Å) and 6 Ge (4 at 3.01 and 2 at 3.26 Å) [2 more Ge at 3.56 Å]", "Zn": "4 Ge (1 at 2.54, 2 at 2.55 and 1 at 2.69 Å), 1 Zn at 2.63 Å and 3 Y (2 at 2.97 and 1 at 3.39 Å) [2 more Zn at 3.28 Å]", "Ge1": "6 Zn (4 at 2.55 and 2 at 2.69 Å) and 5 Y (2 at 3.26, 2 at 3.56 and 1 at 3.74 Å)", "Ge2": "1 Zn at 2.54 Å, 2 Ge at 2.56 and 2.87 Å and 6 Y (2 at 2.99, 2 at 3.01 and 2 at 3.22 Å)"}, "lowest_mixture_of_other_formulas": [{"formula": "Y4Zn5Ge6", "space_group": "Cmc2_1", "share_of_atoms": 0.857, "formation_energy_eV_per_atom": -0.639, "structure_is_from": "the Materials Project"}, {"formula": "Y2Ge3", "space_group": "Fmmm", "share_of_atoms": 0.143, "formation_energy_eV_per_atom": -0.826, "structure_is_from": "our own calculations"}], "energy_above_that_mixture_meV_per_atom": 116}, "structure": {"cell": {"a": 4.186, "b": 20.156, "c": 6.615}, "sites": [["Y", "4c", 0, 0.035, 0.25], ["Y", "4c", 0, 0.8447, 0.25], ["Zn", "8f", 0, 0.3103, 0.5513], ["Ge", "4c", 0, 0.2206, 0.25], ["Ge", "8f", 0, 0.4312, 0.0569]], "relaxed_in": "r²SCAN", "before_relaxation": {"source": "a calculated one from the Alexandria database", "space_group": "Cmcm", "cell": {"a": 4.277, "b": 20.004, "c": 6.635}, "sites": [["Y", "4c", 0, 0.0369, 0.25], ["Y", "4c", 0, 0.8451, 0.25], ["Zn", "8f", 0, 0.3081, 0.5465], ["Ge", "4c", 0, 0.2153, 0.25], ["Ge", "8f", 0, 0.4324, 0.0555]]}}, "notes_on_the_results": {"notes": ["DFT reaches this structure both by itself and after a learned potential has taken the relaxation's first steps. No distortion of lower symmetry was looked for, except any that an order of spins or orbitals brings, so the crystal may be unstable against one.", "No lower state came from starting with parallel spins.", "Its electrons could fill whole bands, but these overlap the next by at least 0.73 eV."]}, "run_times": {"relaxation_and_ground_state": ["The learned potential PET-MAD, first guess at the structure, which DFT may not use (14 atoms): 13 s on 4 vCPUs (AMD EPYC).", "r²SCAN single point, 5 runs (14 atoms): from 19 s (120 k-points, light settings) to 41 s (120 k-points, spin-polarised, light settings) on 4 vCPUs (Intel Xeon), summing to 2.4 min.", "r²SCAN single point (14 atoms, 320 k-points): 17 s on 16 vCPUs (Intel Xeon).", "r²SCAN relaxation, 2 runs (14 atoms): 14 s (60 k-points, 5 steps) and 36 s (162 k-points, 9 steps) on 16 vCPUs (Intel Xeon).", "r²SCAN single point with band energies, 4 runs (14 atoms, 200 k-points): from 12 s (bands at 27 k-points) to 41 s (bands at 484 k-points) on 16 vCPUs (Intel Xeon), summing to 93 s.", "Together these used 53 vCPU-minutes."]}}